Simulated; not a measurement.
{"subject": "Diffusion of one Co adatom on one layer of pseudomorphic Cu on Ir(111)", "series": ["Adatoms on one layer of pseudomorphic Cu on Ir(111), in which the adatom changes", "Co adatoms on Ir(111), with a pseudomorphic cap beneath them, in which the cap changes"], "substrate": "The cell has Cu₁₆Ir₄₈ and one adatom, in 10.84 × 10.84 Å at 60°, and is 22.1 Å high. It was cut from the fcc crystal (a = 3.834 Å in r²SCAN+rVV10), with close-packed rows along x, and its lowest 32 atoms are held. The added element's arrangement is a chosen model, begun on the sites that continue the metal's own stacking, and wasn't compared with others, such as mixed, clustered or misfitted ones. The clean slab was relaxed in each semilocal method, also from one random shake, which found nothing lower by over 0.02 eV. The lowest site's slab was also relaxed without its adatom. That found nothing lower in r²SCAN+rVV10, PBEsol and RPBE. No other reconstruction was tried, whatever the real face does.", "method": {"r²SCAN+rVV10": "Plane-wave PAW in the DFT code, with a cutoff of 570 eV (the middle of a smooth one), 3 × 3 k-points centred on Γ, Gaussian smearing of 0.15 eV extrapolated to zero, and a dipole correction. Spin is collinear, with a free moment. Each site and saddle is converged to 0.03 eV/Å on DFT's own forces, and each saddle's DFT curvature along its path is negative or nearly zero, unless a doubt says otherwise. Forces had an SCF tolerance of 1e-6 eV an atom, which is looser than the default. Each energy had the default, and the program's search for lower electronic states.", "PBEsol": "Converged in the same way at its own lattice constant (-0.1%), with a cutoff of 420 eV. It had a search of its own, from r²SCAN+rVV10's paths.", "RPBE": "Converged in the same way at its own lattice constant (+1.4%), with a cutoff of 420 eV. It had a search of its own, from r²SCAN+rVV10's paths.", "search": "The learned potential PET-OMat-S v1.0.0, corrected to this case's 33 r²SCAN+rVV10 points, proposed the structures. From 6 unlike places it found 2 sites and traced 1 path between sites, and 4 exchanges with one surface atom, of which DFT followed the lowest if it came within about 0.6 eV of the hops. Every energy here is DFT's, but which sites a saddle joins, and the stability of each point in other directions, rest on that corrected potential.", "left_out": "The energies have no zero-point or thermal part, and no spin–orbit coupling. The cell is neutral, and the surface has no defects but those named."}, "known_errors": ["No measurement on a strained, capped, alloyed or partly covered metal was compared. Against 87 measured barriers on flat faces, mostly of metals, r²SCAN+rVV10's median error is 26% (0.08 eV), more often too high than too low, which misses our mark of 20%. Between cases that share an adatom or a substrate and differ by over 0.1 eV, it has the right order in 169 of 186 pairs, with a mean error of 47% of the mean difference. The measurements have errors too, and those of different laboratories sometimes differ severalfold. On the 67 that all three have, the median errors are 25% in r²SCAN+rVV10, 26% in PBEsol and 19% in RPBE.", "Against 26 measured adsorption energies of metal atoms, nearly all on metals, r²SCAN+rVV10's median error is 26% (0.53 eV; always guessing the measured median gives 15%), and it binds too strongly in 21. That misses our mark of 10%.", "A harder search from other starts, begun on another potential, was made for 24 random cases of this sort. It changed none of 31 barriers by over 0.03 eV, and 2 more had a value in only one of the searches. Rearranged structures are only met by chance, and it met one over 0.1 eV below the usual search's lowest in 1 of those cases. In one its lowest site was 1.6 eV (20%) higher.", "In 15 random cases on flat metals, two more layers with a finer k-mesh and more vacuum changed barriers by a mean of 0.01 eV (2% of their mean size) and at most 0.03 eV, and adsorption energies by a mean of 0.04 eV (1% or less of their mean size) and at most 0.14 eV. In 1 case the larger cell gave no barrier. In one more the two cells' lowest sites were unlike structures, 2.8 eV apart.", "In 11 random cases on flat metals, a wider cell changed barriers by a mean of 0.01 eV (3% of their mean size) and at most 0.07 eV, and adsorption energies by a mean of 0.04 eV (1% of their mean size) and at most 0.11 eV. In one more the two cells' lowest sites were unlike structures, 1.1 eV apart."], "meanings": "An adsorption energy is from the clean slab and the free atom, and is negative where the atom binds. A barrier for hopping is the highest saddle on the lowest route that was found from the adatom's lowest site to a copy of it, less that site's energy. A structure counts as rearranged, and not as a site, if an atom of the slab has left its place, or if the adatom lies over 2 Å below where it would touch the slab from above (by covalent radii). In an exchange the adatom takes a surface atom's place, and that atom becomes the adatom. Its barrier also counts from the lowest site.", "doubts": ["Some of these results are doubtful; see the notes after them."], "energies_eV": {"barrier for hopping, in the easiest direction": {"r²SCAN+rVV10": 0.084, "PBEsol": 0.288, "RPBE": 0.086}, "barrier for exchange with a surface atom": {"r²SCAN+rVV10": 0.484, "PBEsol": 0.142, "RPBE": 0.562}, "adsorption energy": {"r²SCAN+rVV10": -3.439, "PBEsol": -3.718, "RPBE": -2.635}}, "agreement_between_methods": ["The barrier for hopping spans 0.204 eV among these 3 methods, or 134% of their mean size.", "The adsorption energy spans 1.083 eV among these 3 methods, or 33% of their mean size.", "Of the easiest hop and exchange, the easiest hop is lower in r²SCAN+rVV10 and RPBE, while exchange is lower in PBEsol.", "They agree on the sign of each energy that more than one of them gives."], "rates_per_second": {"about": "At 25, 100, 250 and 400 °C, for crossing one copy of that saddle from the site that its barrier counts from, by transition-state theory with no tunnelling or recrossing. Every method takes r²SCAN+rVV10's prefactors, which treat the adatom alone, on a held slab, as a quantum harmonic oscillator. The prefactors haven't been checked against measurements, and an error of 0.1 eV in a barrier changes a rate 49-fold at 25 °C and 5.6-fold at 400 °C.", "hopping, in the easiest direction": {"prefactor": "2.6e12, 2.6e12, 2.6e12, 2.6e12 (from vibrations of 3.4, 3.5 and 5.5 THz at the site, and 4.6 and 5.6 THz across the saddle)", "note": "The barrier is under 3 kT from 100 °C in r²SCAN+rVV10 and RPBE. The motion is then no longer by separate hops, and the rate is only a scale.", "r²SCAN+rVV10": "9.8e10, 1.9e11, 4.0e11, 6.1e11", "PBEsol": "3.5e7, 3.3e8, 4.3e9, 1.8e10", "RPBE": "9.1e10, 1.8e11, 3.8e11, 5.9e11", "fastest_over_slowest": "2.8e3, 5.7e2, 92, 34"}, "exchange with a surface atom": {"prefactor": "2.6e12, 2.6e12, 2.6e12, 2.6e12 (assumed to be that for hopping in the easiest direction, so these rates may be tenfold off or more)", "note": "The barrier is under 3 kT from 400 °C in PBEsol. The motion is then no longer by separate hops, and the rate is only a scale.", "r²SCAN+rVV10": "1.7e4, 7.5e5, 5.6e7, 6.1e8", "PBEsol": "1.0e10, 3.1e10, 1.1e11, 2.2e11", "RPBE": "8.2e2, 6.6e4, 1.0e7, 1.6e8", "fastest_over_slowest": "1.3e7, 4.7e5, 1.1e4, 1.4e3"}}, "routes_in_r²SCAN+rVV10": {"barrier for hopping, in the easiest direction": "Routes of this height span the whole plane. On the corrected potential one of them has 2 moves, of 1.6 and 1.6 Å, and advances by (1.4, -2.3) Å.", "barrier for exchange with a surface atom": "On the corrected potential the Cu atom that is pushed out ends 3.1 Å from where the adatom was."}, "sites_and_saddles_in_r²SCAN+rVV10": {"lowest site": {"place": "an fcc hollow (above no atom of the second layer)", "nearest_neighbours_A": "3 Cu at 2.35", "height_over_the_clean_slab's_outermost_atom_A": 1.66, "most_displaced_atom_of_the_slab": "Cu, by 0.11 Å", "adatom's_Bader_charge_e": 0.17, "adatom's_Hirshfeld_moment_muB": 2.13, "cell's_moment_muB": 2.16, "change_in_the_work_function_eV": -0.36, "atoms_around_the_adatom_A": "Co 0.00 0.00 0.00; Cu 0.00 1.67 -1.65; Cu 1.45 -0.84 -1.65; Cu -1.45 -0.84 -1.65; Cu -2.68 1.54 -1.64; Cu 2.68 1.54 -1.64; Cu 0.00 -3.09 -1.64; Ir -1.35 0.78 -3.73; Ir 1.35 0.78 -3.73; Ir 0.00 -1.56 -3.73"}, "saddle of the hop": {"energy_over_the_lowest_site_eV": 0.084, "place": "a bridge", "nearest_neighbours_A": "2 Cu at 2.30, 1 Cu at 2.71", "height_over_the_clean_slab's_outermost_atom_A": 1.68, "most_displaced_atom_of_the_slab": "Cu, by 0.19 Å", "adatom's_Bader_charge_e": 0.16, "adatom's_Hirshfeld_moment_muB": 2.16, "cell's_moment_muB": 2.26, "change_in_the_work_function_eV": -0.36, "adatom's_rough_share_of_the_motion_along_the_path": 0.98, "atoms_around_the_adatom_A": "Co 0.00 0.00 0.00; Cu -0.73 -1.36 -1.70; Cu 0.82 1.31 -1.70; Cu -1.88 1.08 -1.62; Cu 1.94 -1.12 -1.62; Ir -0.63 0.36 -3.76; Cu -0.63 3.51 -1.67; Cu -3.36 -1.21 -1.67; Cu 0.72 -3.56 -1.68; Cu 3.44 1.16 -1.68"}, "saddle of the exchange": {"energy_over_the_lowest_site_eV": 0.484, "nearest_neighbours_A": "1 Cu at 2.22, 1 Ir at 2.40, 1 Cu at 2.41, 1 Cu at 2.50, 1 Cu at 2.63, 1 Ir at 2.63, 1 Ir at 2.73", "height_over_the_clean_slab's_outermost_atom_A": -0.03, "most_displaced_atom_of_the_slab": "Cu, by 1.82 Å, with its neighbours 1 Cu at 2.16, 1 Cu at 2.17, 1 Co at 2.22 Å", "adatom's_Bader_charge_e": 0.26, "adatom's_Hirshfeld_moment_muB": 1.99, "cell's_moment_muB": 2.32, "change_in_the_work_function_eV": 0.1, "adatom's_rough_share_of_the_motion_along_the_path": 0.04, "atoms_around_the_adatom_A": "Co 0.00 0.00 0.00; Cu -0.20 -2.14 0.54; Ir -0.12 1.19 -2.08; Cu 1.28 2.05 0.03; Cu -1.50 2.00 0.03; Cu 2.59 -0.41 0.05; Ir 1.23 -1.20 -1.99; Ir -1.45 -1.19 -1.99; Cu -2.80 -0.41 0.06; Cu 1.74 -3.01 0.11; Ir 2.59 1.16 -2.05; Ir -2.83 1.15 -2.05; Cu -2.15 -2.99 0.17; Ir -0.12 -3.52 -2.00"}, "end of the exchange": {"nearest_neighbours_A": "1 Cu at 2.38, 1 Ir at 2.52, 1 Ir at 2.59, 1 Ir at 2.60, 3 Cu at 2.68, 1 Cu at 2.69", "height_over_the_clean_slab's_outermost_atom_A": -0.03, "most_displaced_atom_of_the_slab": "Cu, by 2.30 Å, with its neighbours 2 Cu at 2.34, 1 Co at 2.38 Å", "place": "in the place of the atom that it pushed out", "adatom's_Bader_charge_e": 0.33, "adatom's_Hirshfeld_moment_muB": 2.04, "cell's_moment_muB": 2.26, "change_in_the_work_function_eV": -0.28, "atoms_around_the_adatom_A": "Co 0.00 0.00 0.00; Cu 0.00 -1.66 1.70; Ir 0.00 1.48 -2.04; Ir -1.35 -0.86 -2.04; Ir 1.35 -0.86 -2.04; Cu -1.36 2.30 0.03; Cu 1.37 2.30 0.03; Cu -2.68 -0.08 0.05; Cu 2.69 -0.08 0.05; Cu -1.43 -2.47 0.03; Cu 1.44 -2.47 0.03; Ir -2.71 1.49 -2.04; Ir 2.71 1.49 -2.04; Ir 0.00 -3.21 -2.05"}, "other site 1": {"energy_over_the_lowest_site_eV": 0.027, "place": "an hcp hollow (above an atom of the second layer)", "nearest_neighbours_A": "3 Cu at 2.36", "height_over_the_clean_slab's_outermost_atom_A": 1.68, "most_displaced_atom_of_the_slab": "Cu, by 0.10 Å", "adatom's_Bader_charge_e": 0.17, "adatom's_Hirshfeld_moment_muB": 2.14, "cell's_moment_muB": 2.24, "change_in_the_work_function_eV": -0.36, "atoms_around_the_adatom_A": "Co 0.00 0.00 0.00; Cu 1.44 0.83 -1.67; Cu 0.00 -1.66 -1.67; Cu -1.44 0.83 -1.67; Cu 2.68 -1.55 -1.66; Cu 0.00 3.10 -1.66; Cu -2.69 -1.55 -1.66; Ir 0.00 0.00 -3.75"}}, "in_the_other_searches": {"PBEsol": {"lowest site": {"place": "an hcp hollow (above an atom of the second layer)", "nearest_neighbours_A": "3 Cu at 2.21, 1 Ir at 2.32", "size_of_the_adatom's_moment_muB": 1.55}, "saddle of the easiest hop": {"place": "an hcp hollow (above an atom of the second layer)", "nearest_neighbours_A": "3 Cu at 2.24", "size_of_the_adatom's_moment_muB": 2.04}}, "RPBE": {"lowest site": {"place": "an fcc hollow (above no atom of the second layer)", "nearest_neighbours_A": "3 Cu at 2.40", "size_of_the_adatom's_moment_muB": 2.12}, "saddle of the easiest hop": {"place": "a bridge", "nearest_neighbours_A": "2 Cu at 2.35, 2 Cu at 2.82", "size_of_the_adatom's_moment_muB": 2.14}}}, "clean_surface": {"work_function_eV": {"r²SCAN+rVV10": 4.92, "PBEsol": 4.92, "RPBE": 4.61}, "top_layer's_d_band_centre_from_the_Fermi_level_eV": {"r²SCAN+rVV10": {"Cu": -2.29}}}, "free_atom": {"moment_muB": {"r²SCAN+rVV10": 3.0, "PBEsol": 3.0, "RPBE": 3.0}}, "notes_on_the_results": {"doubts": ["The search in RPBE ended with a site or path that DFT hadn't converged and that might change a barrier."]}, "run_times": ["r²SCAN+rVV10 relaxation of a bulk metal in the DFT code (1 atoms): 12 s on 8 vCPUs (AMD EPYC).", "r²SCAN+rVV10 relaxation of a clean slab (64 atoms): 530 s on 16 vCPUs (AMD EPYC).", "search for sites and paths on the learned potential PET-OMat-S v1.0.0 (65 atoms): 74 s on 8 vCPUs (Intel Xeon).", "r²SCAN+rVV10 single points that steer the search in the DFT code, 6 runs (65 atoms): 14 to 33 s each on one H100.", "search for sites and paths on the learned potential PET-OMat-S v1.0.0, corrected to the DFT points so far, 15 runs (65 atoms): 111 to 277 s each on 8 vCPUs (AMD EPYC, Intel Xeon).", "r²SCAN+rVV10 points that settle a minimum, and its search for lower states, in the DFT code, 4 runs (65 atoms): 41 to 60 s each on one H100.", "r²SCAN+rVV10 points that settle a saddle, and its search for lower states, in the DFT code, 5 runs (65 atoms): 66 to 351 s each on one H100.", "r²SCAN+rVV10 single point of a clean slab, with the search for lower states, in the DFT code (64 atoms): 951 s on 16 vCPUs (AMD EPYC).", "r²SCAN+rVV10 states of a free atom in the DFT code (1 atoms): 275 s on 8 vCPUs (AMD EPYC).", "r²SCAN+rVV10 single points for the adatom's vibrations in the DFT code, 2 runs (65 atoms): 54 to 73 s each on one H100.", "PBEsol relaxation of a bulk metal in the DFT code (1 atoms): 8 s on 8 vCPUs (AMD EPYC).", "PBEsol relaxation of a clean slab, 2 runs (64 atoms): 14 to 186 s each on 16 vCPUs (AMD EPYC).", "PBEsol single point of a clean slab, with the search for lower states, in the DFT code (64 atoms): 286 s on 16 vCPUs (Intel Xeon).", "PBEsol states of a free atom in the DFT code (1 atoms): 26 s on 8 vCPUs (AMD EPYC).", "PBEsol points that settle a minimum, and its search for lower states, in the DFT code, 4 runs (65 atoms): 28 to 45 s each on one H100.", "PBEsol points that settle a saddle, and its search for lower states, in the DFT code, 5 runs (65 atoms): 41 to 51 s each on one H100.", "PBEsol single points that steer the search in the DFT code, 3 runs (65 atoms): 11 to 17 s each on one H100.", "RPBE relaxation of a bulk metal in the DFT code (1 atoms): 9 s on 8 vCPUs (AMD EPYC).", "RPBE relaxation of a clean slab, 2 runs (64 atoms): 20 to 198 s each on 16 vCPUs (AMD EPYC).", "RPBE single point of a clean slab, with the search for lower states, in the DFT code (64 atoms): 302 s on 16 vCPUs (AMD EPYC).", "RPBE states of a free atom in the DFT code (1 atoms): 30 s on 8 vCPUs (AMD EPYC).", "RPBE points that settle a minimum, and its search for lower states, in the DFT code, 4 runs (65 atoms): 31 to 50 s each on one H100.", "RPBE points that settle a saddle, and its search for lower states, in the DFT code, 7 runs (65 atoms): 30 to 337 s each on one H100.", "RPBE single points that steer the search in the DFT code, 3 runs (65 atoms): 13 to 16 s each on one H100.", "r²SCAN+rVV10 relaxation of a clean slab (64 atoms): 12 s on one H100.", "r²SCAN+rVV10 single point of a clean slab, with the search for lower states, in the DFT code (64 atoms): 46 s on one H100.", "PBEsol relaxation of a clean slab (64 atoms): 12 s on one H100.", "PBEsol single point of a clean slab, with the search for lower states, in the DFT code (64 atoms): 18 s on one H100.", "RPBE relaxation of a clean slab (64 atoms): 10 s on one H100.", "RPBE single point of a clean slab, with the search for lower states, in the DFT code (64 atoms): 20 s on one H100."]}